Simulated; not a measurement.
{"formula": "Ba2Au2Al", "space_group": "C2/m", "property": "orbital make-up of the electronic states", "method": {"name": "r²SCAN, with Löwdin's projections of the states", "program": "our DFT code", "known_error": "In our tests on 61 crystals, our DFT code and VASP agreed within 0.05 eV on a centre and 1 point on a share nine times in ten, but another choice of orbitals often changes a share by 10 to 60% of itself, and typically moves a centre by 0.1 eV, or by 0.3 for an early metal's d and 0.7 for a metal's p."}, "notes": ["Our DFT code projects the states on free atoms' orbitals, made orthogonal by Löwdin's method, and our own script averages over energy, so counts and shares are approximate.", "A shell's centre is the mean energy of the middle 80% of its filled states, over all its element's atoms, and its marks are the means around their 10% and 90% points. Its count includes its share of the bonds, so a formally empty shell has one too.", "Energies are from the Fermi level, and states are counted down to −12 eV, or −17 for Ba 5p and Al 3p. A shell may have gaps between its marks, so its centre is a mean and needn't be a level. Weight in a distant band can pull a mark far out, and the centre too.", "Densities of states are of both spins, and are converged to about 5%, except beside narrow peaks and in dips. Those at the Fermi level are averaged over about 0.1 eV, so beside a steep edge they take in its tail.", "The rest of the states lies in shells that aren't named, such as most elements' outer s, or in no orbital, as between the atoms. Most metals' empty p shells aren't projected on, so their neighbours' counts and shares take in part of that weight.", "The empty d shell of Ba is projected on for the shares, and not for the counts.", "The d shell of Ba is wide enough to take in part of the neighbours' states, so its weight at the Fermi level can be too high.", "These states are calculated without spin–orbit coupling, which would split Au 5d and Ba 5p."], "values": {"filled_shells": {"Ba 5p": {"electrons_per_atom": 6.0, "centre_eV": -14.22, "lower_mark_eV": -14.6, "upper_mark_eV": -13.9}, "Au 5d": {"electrons_per_atom": 9.8, "centre_eV": -4.82, "lower_mark_eV": -5.5, "upper_mark_eV": -4.2}, "Al 3p": {"electrons_per_atom": 2.7, "centre_eV": -2.61, "lower_mark_eV": -6.7, "upper_mark_eV": -0.3}}, "states_at_the_fermi_level_per_eV_per_atom": 0.6, "mean_states_per_eV_per_atom_in_ranges_from_the_fermi_level": {"−1.5 to 0 eV": 0.47, "−0.3 to 0 eV": 0.6, "0 to 0.3 eV": 0.67, "0 to 1.5 eV": 0.84}, "shares_at_the_fermi_level_percent": {"Ba 5d": 52, "Al 3p": 20, "Au 5d": 4, "the rest": 23}, "states_at_the_fermi_level_per_eV_per_atom_of_its_element": {"Ba 5d": 0.79, "Au 5d": 0.06, "Al 3p": 0.61}}, "structure": {"cell": {"a": 13.081, "b": 4.56, "c": 11.855, "beta": 120.17}, "sites": [["Ba", "4i", 0.0094, 0, 0.1626], ["Ba", "4i", 0.1756, 0, 0.6062], ["Au", "4i", 0.3238, 0, 0.9297], ["Au", "4i", 0.4935, 0, 0.3605], ["Al", "4i", 0.2792, 0, 0.124]], "relaxed_in": "r²SCAN", "starting_structure": "a calculated one from the Alexandria database"}, "ground_state": {"method": "r²SCAN", "program": "our DFT code", "energy_above_hull_meV_per_atom": 68, "magnetic_order": "none"}, "notes_on_the_results": {"notes": ["Within 1.5 eV of the Fermi level the density of states, per eV and atom and averaged over about 0.1 eV, is highest (1.00) at +0.85 eV. Within 1.5 eV of the Fermi level it is lowest (0.22) at the lower end of that range."]}, "run_times": {"this_property": ["Our DFT code, r²SCAN single point with density of states, 2 runs (10 atoms, 9×9×9 k-mesh, 16×16×16 k-mesh for the density of states): 81 s to 1.8 min each on 16 vCPUs (AMD EPYC).", "Of these, the runs added for the analysis of the shells (methods run: r²SCAN) used 22 vCPU-minutes.", "Of these, the runs added for the analysis of the Fermi level (methods run: r²SCAN) used 29 vCPU-minutes.", "A calculation may also rest on runs that weren't added for it."]}}